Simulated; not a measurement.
{"formula": "MgTe", "space_group": "F-43m", "property": "second-order optical susceptibility", "method": {"name": "r²SCAN perturbation theory to third order, for the electrons at low frequency with the ions held, on the structure from r²SCAN+rVV10", "program": "The DFT code, with our own scripts for the figures over directions", "known_error": "In our tests on 17 crystals with gaps over 1.5 eV in r²SCAN, a main entry was typically 15% from the one measured with infrared light and at worst 3 times it, in NaNO₂, and small entries were far rougher."}, "notes": ["The response has local fields but no excitons, and keeps r²SCAN's own gap, which is about 3.2 eV on its k-mesh, though a mesh can miss the band edges.", "d is half of χ⁽²⁾, in Voigt's notation with x, y and z along a, b and c. Symmetry, and Kleinman's at low frequency, gives the entries that aren't listed, and all change sign in the inverted crystal.", "A powder's d is Kurtz and Perry's root mean square over orientations, which ignores phase matching. The largest d is a size, without its sign.", "A direction in square brackets is a lattice vector's.", "The values leave out spin–orbit coupling.", "The remaining notes are on the crystal's structure and ground state.", "The gap in r²SCAN+rVV10 is typically 20 to 30% too narrow, by our tests.", "With spin–orbit coupling a gap in r²SCAN+rVV10 is usually too narrow, so it needn't be nearer the real one than the gap without."], "values": {"powder_d_pm_per_V": 8.8, "largest_d_with_pump_and_harmonic_polarised_alike_pm_per_V": 12.0, "light_polarised_for_that_d": "along [111]", "d_pm_per_V": {"d14": 10.4}, "refractive_index": 2.227, "miller_ratio_pm_per_V": 0.142}, "structure": {"cell": {"a": 6.441}, "sites": [["Mg", "4a", 0, 0, 0], ["Te", "4c", 0.25, 0.25, 0.25]], "relaxed_in": "r²SCAN+rVV10", "starting_structure": "a calculated one from the Open Quantum Materials Database"}, "ground_state": {"method": "r²SCAN+rVV10", "program": "dft", "energy_above_hull_meV_per_atom": 0, "magnetic_order": "none"}, "notes_on_the_results": {"notes": ["Miller's ratio is the powder's d over the cube of the mean linear susceptibility. The run bounds its own numerical error at 0.27 pm/V in an entry of d."]}, "run_times": {"this_property": ["r²SCAN DFPT Raman tensors and χ⁽²⁾ with their ground state (2 atoms, 4×4×4 k-mesh, 8×8×8 k-mesh for the field's response in a reduced basis): 4.5 min on 16 vCPUs (AMD EPYC)."]}}